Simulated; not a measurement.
{"formula": "Sr5P4", "space_group": "Cmce", "property": "relaxed structure and formation energy", "method": {"name": "r²SCAN+rVV10", "program": "dft"}, "notes": ["A learned potential took the relaxation's first steps, and DFT finished it. No distortion of lower symmetry was looked for, except any that an order of spins or orbitals brings, so the crystal may be unstable against one.", "The hull is built from a list of measured and predicted phases of these elements, in the same method. Most of those were relaxed by a learned potential and then loosely by DFT, which in a few left the potential's cell as it was.", "A label such as Sr1 counts that element's sites, in the structure's order.", "The formation energy is relative to fcc Sr (ferromagnetic in r²SCAN+rVV10, unlike the real metal; the moments lower that metal by about 8 meV per Sr atom) and black P (measured enthalpies usually start from red P or else from white P, which lies higher)."], "caution": "Some of these results are doubtful; see the notes after them.", "structure": {"cell": {"a": 15.725, "b": 7.917, "c": 7.963}, "sites": [["Sr", "4a", 0, 0, 0], ["Sr", "16g", 0.147, 0.1687, 0.3364], ["P", "8d", 0.1964, 0, 0], ["P", "8f", 0, 0.103, 0.6025]], "relaxed_in": "r²SCAN+rVV10", "before_relaxation": {"source": "a guess, made by putting other elements into another crystal's structure, and relaxing or resizing it with learned potentials", "space_group": "Pnma", "cell": {"a": 7.948, "b": 15.781, "c": 8.007}, "sites": [["Sr", "4c", 0.2445, 0.25, 0.0008], ["Sr", "8d", 0.071, 0.1023, 0.6676], ["Sr", "8d", 0.0884, 0.6047, 0.8378], ["P", "4c", 0.1392, 0.25, 0.4007], ["P", "4c", 0.3459, 0.25, 0.6061], ["P", "8d", 0.2455, 0.0533, 0.0054]]}}, "values": {"formation_energy_eV_per_atom": -1.302, "energy_above_hull_meV_per_atom": 0, "cohesive_energy_eV_per_atom": 3.96, "band_gap_eV": 1.03, "gap_is_direct": false, "least_direct_gap_eV": 1.38, "density_g_per_cm3": 3.77, "volume_Å3_per_atom": 27.54, "magnetic_order": "none", "dimensions_of_bonding": 3, "is_polar": false, "nearest_neighbours_Å": {"P–P": 2.31, "Sr–P": 3.03}, "neighbours": {"Sr1": "6 P (2 at 3.09, 2 at 3.25 and 2 at 3.27 Å) [SrP₆ octahedron]", "Sr2": "6 P at 3.03 to 3.48 Å", "P1": "7 Sr (2 at 3.03 and 5 at 3.09 Å)", "P2": "1 P at 2.31 Å and 8 Sr at 3.18 to 3.48 Å"}, "shortest_distances_of_other_pairs_Å": {"Sr–Sr": 3.52}, "lowest_mixture_of_other_formulas": [{"formula": "Sr3P2", "space_group": "I-42d", "share_of_atoms": 0.556, "formation_energy_eV_per_atom": -1.271, "structure_is_from": "the Materials Project"}, {"formula": "SrP", "space_group": "P-62m", "share_of_atoms": 0.444, "formation_energy_eV_per_atom": -1.258, "structure_is_from": "the Materials Project"}], "energy_above_that_mixture_meV_per_atom": -37}, "notes_on_the_results": {"notes": ["The crystal's relaxation began in space group Pnma with 36 atoms in the primitive cell, and ended within 0.03 Å of the higher symmetry of space group Cmce.", "Through its 6 P, Sr1 shares faces with 8 Sr, and corners with 16 Sr (Sr–P–Sr 119 to 143°). Through its 6 P, Sr2 shares faces with 4 Sr, edges with 7 Sr, and corners with 13 Sr (Sr–P–Sr 113 to 151°).", "Another structure of this formula, one built by analogy with a form of Ba₅P₄, in space group Pnma, is level with the crystal, and has nearly the same volume.", "The relaxed crystal is itself among the listed phases, one built by analogy with a form of Ba₅P₄.", "No moments survive from a start with parallel spins.", "The band gap is indirect, from Γ to the zone-boundary point k = (0, 0, 0.5). The least direct gap lies at a point near k = (0, 0.23, 0.18). Here k is in the reciprocal axes of the conventional cell.", "At its size, the gap in r²SCAN+rVV10 is typically 20 to 40% too narrow, by our tests, and can be under half the real one."], "on_the_method": {"known_error": "On compounds with a large volume per atom in our tests, it missed measured formation enthalpies by 0.06 eV per atom and volumes by 1.7% on average. Its competing phases and elements may have used any of our builds. Put on one zero, their energies agreed within 0.13 meV per atom in nine of ten, but about one magnetic run in fifty ended in another state."}}, "run_times": {"relaxation_and_ground_state": ["The learned potential PET-MAD, first guess at the structure, which DFT may not use (36 atoms): 15 s on 4 vCPUs (AMD EPYC).", "r²SCAN+rVV10 single point, 2 runs: 8 s (18 atoms, 90 k-points) and 15 s (36 atoms, 8 k-points, spin-polarised) on 16 vCPUs (AMD EPYC).", "r²SCAN+rVV10 single point (18 atoms, 3×3×3 k-mesh, spin-polarised): 19 s on 4 vCPUs (AMD EPYC).", "r²SCAN+rVV10 relaxation, 3 runs: from 7 s (18 atoms, 3×3×3 k-mesh, 2 steps) to 31 s (36 atoms, 18 k-points, 8 steps) on 16 vCPUs (AMD EPYC), summing to 62 s.", "r²SCAN+rVV10 single point with band energies, 3 runs (18 atoms, 3×3×3 k-mesh): from 9 s (bands at 11 k-points) to 13 s (bands at 37 k-points) on 16 vCPUs (AMD EPYC), summing to 34 s.", "Together these used 34 vCPU-minutes."]}}